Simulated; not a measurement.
{"formula": "CsLuS2", "space_group": "R-3m", "property": "band gap under pressure", "method": {"name": "r²SCAN+rVV10, from cells of slightly less and more volume with the shape and atoms relaxed, at 0 K", "program": "dft", "known_error": "In our tests of r²SCAN on nine mostly stiff crystals without moments, the gap's dE/d ln V was on average 1.0 eV from the measured one and its dE/dP 7 meV per GPa, though a soft crystal's error per GPa can be many times that."}, "notes": ["The remaining notes are on the crystal's structure and ground state.", "The gap in r²SCAN+rVV10 is typically 20 to 30% too narrow, by our tests."], "values": {"gap_slope_with_pressure_meV_per_GPa": -50.8, "gap_slope_with_log_volume_eV": 2.54, "least_direct_gap_slope_with_log_volume_eV": 1.64, "hydrostatic_bulk_modulus_GPa": 49.9}, "structure": {"cell": {"a": 3.97, "c": 23.994}, "sites": [["Cs", "3a", 0, 0, 0], ["Lu", "3b", 0, 0, 0.5], ["S", "6c", 0, 0, 0.2267]], "relaxed_in": "r²SCAN+rVV10", "starting_structure": "a calculated one from the Materials Project"}, "ground_state": {"method": "r²SCAN+rVV10", "program": "dft", "energy_above_hull_meV_per_atom": 0, "band_gap_eV": 2.33, "magnetic_order": "none"}, "notes_on_the_results": {"notes": ["With 2% less and more volume (steps of 0.02 in ln V), and the shape and atoms relaxed, the pressure changes by +1.05 and −0.95 GPa, which is a bulk modulus of 49.9 GPa. Each 1% of volume changes a by 0.36% and c by 0.29%.", "The r²SCAN+rVV10 gap changes by −52 meV when squeezed and by +49 meV when stretched, so dE/d ln V is 2.54 eV and dE/dP is −50.8 meV per GPa.", "The least direct gap changes by −35 meV when squeezed and by +30 meV when stretched, so its dE/d ln V is 1.64 eV and its dE/dP is −32.9 meV per GPa."]}, "run_times": {"this_property": ["r²SCAN+rVV10 relaxation in a fixed cell, 5 runs (4 atoms, 432 k-points): from 9 s (1 step) to 14 s (3 steps) on 4 vCPUs (AMD EPYC), summing to 58 s.", "r²SCAN+rVV10 single point with band energies, 3 runs (4 atoms, 100 k-points): from 6 s to 7 s (both of those: bands at 46 k-points) on 4 vCPUs (AMD EPYC), summing to 19 s.", "Together these used 5.1 vCPU-minutes."]}}